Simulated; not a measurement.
{"material": "amorphous Hf₅₆Si₃₀Al₁₄ oxide", "family": "amorphous high-κ oxides", "design": {"base": "Hf", "second": "Si", "second_percent": 30, "third": "Al", "third_percent": 14, "fourth": null, "fourth_percent": 0, "nitrogen": 0}, "nominal_atomic_percent": {"Al": 4.78, "Hf": 19.11, "O": 65.87, "Si": 10.24}, "method": "One cell of this glass, which learned potentials quenched from the melt and DFT then relaxed. One cell's values scatter about the glass's. Springs kept the hot anions from pairing. So fast a quench leaves more disorder than a real glass has, and the composition may really crystallise or unmix. VASP then calculated the cells in r²SCAN+rVV10 at one k-point, without spin. A cell counts as relaxed if no force is over 0.15 eV/Å. A learned potential proposes how the ions follow a strain or a field, and directions in which it slides are pinned. That can leave one cell's modulus a fifth too high. The moduli are Voigt's averages, an upper bound. Neighbours are counted within 1.32 times the cation's usual distance to its three nearest anions, and their means are over the cations. The mean bond length averages each kind of bond's median. The formation energy is from the elements' crystals and molecules, whose runs had their own cutoff and k-meshes, with no correction. The electrons' responses are plain r²SCAN's. The spectrum is of independent electrons on a finer mesh, with the empty bands raised by HSE06's shift. Tauc's line is fitted where α is 30,000 to 200,000 per cm, and no gap is given where it ends well below the cells' lowest transitions. The index is at 633 nm, from ε∞ in a finite field, with that spectrum's dispersion.", "check_against_measurements": {"summary": "Against measurements on dense films and bulk glasses of oxides and oxynitrides, this method's mean error, and its root-mean-square error in a change, were: density 1% low and 5% (45 cases); Young's modulus 18% low and 21% (29 cases); index 1% high and 3% (34 cases); dielectric constant κ 3% low and 37% (76 cases); Tauc gap 13% low and 23% (31 cases, and 1 with no value). Over amorphous materials of all sorts, they were 1% high and 2% for 50 bond lengths, and 1% high and 13% for 53 coordination numbers. No formation energy or thermal conductivity was compared.", "properties": {"density": {"bar": "met", "least_change_taken_as_resolved": "12%"}, "Young's modulus": {"bar": "missed, with an error in a change of 21% (23% among films), against a bar of 11% and 64% for predicting no change", "least_change_taken_as_resolved": "26%"}, "refractive index": {"bar": "missed, with an error in a change of 4.1% among films, against a bar of 3.5% and 19% for predicting no change", "least_change_taken_as_resolved": "7%"}, "dielectric constant κ": {"bar": "missed, with an error in a change of 37% (45% among films), against a bar of 15% and 90% for predicting no change", "least_change_taken_as_resolved": "57%"}, "Tauc gap": {"bar": "missed, with an error in a change of 23%, against a bar of 9% and 39% for predicting no change", "least_change_taken_as_resolved": "26%"}, "mean bond length": {"bar": "missed, with an error in a change of 2.7% among films, against a bar of 2% and 22% for predicting no change", "least_change_taken_as_resolved": "4%"}, "mean coordination number": {"bar": "missed, with an error in a change of 13% (15% among films), against a bar of 10% and 69% for predicting no change", "least_change_taken_as_resolved": "17%"}}}, "atoms_in_the_cell": {"Al": 6, "Hf": 19, "O": 67, "Si": 10}, "density_g_per_cm3": 6.281, "youngs_modulus_gpa": 128.086, "mean_coordination": 5.257, "mean_bond_length_angstrom": 1.949, "formation_energy_ev_per_atom": -3.388, "bulk_modulus_gpa": 101.151, "shear_modulus_gpa": 49.686, "failures": [], "structure_from_the_learned_potential": {"cubic_cell_side_angstrom": 10.931, "positions_angstrom": {"Al": [[2.066, 10.487, 3.257], [8.626, 8.723, 10.214], [2.578, 0.811, 9.001], [8.136, 5.745, 10.868], [8.085, 3.872, 8.091], [0.076, 10.117, 8.263]], "Hf": [[5.148, 2.062, 10.409], [2.023, 8.463, 6.066], [10.615, 6.902, 8.565], [10.289, 0.198, 5.437], [10.865, 2.786, 8.079], [10.151, 10.72, 1.588], [1.152, 4.508, 3.285], [5.509, 3.401, 6.587], [8.862, 2.543, 0.465], [3.156, 7.541, 2.963], [9.003, 5.356, 5.651], [1.327, 2.008, 0.635], [4.25, 10.874, 1.485], [6.905, 6.678, 8.073], [8.015, 0.926, 8.625], [0.017, 7.177, 1.07], [3.986, 2.752, 3.281], [9.29, 8.236, 3.863], [4.741, 10.929, 7.037]], "O": [[0.998, 6.512, 10.294], [5.659, 4.53, 2.36], [10.005, 8.853, 8.975], [3.634, 9.35, 6.634], [7.08, 4.814, 6.794], [3.097, 1.092, 0.009], [4.871, 2.042, 1.533], [9.031, 6.417, 7.493], [6.872, 8.004, 6.572], [3.034, 9.343, 1.898], [4.776, 8.321, 3.708], [5.732, 3.394, 4.473], [6.114, 10.143, 2.323], [2.814, 4.881, 9.405], [1.378, 6.309, 2.415], [4.825, 3.38, 8.683], [1.82, 8.882, 4.034], [9.854, 0.594, 7.774], [9.49, 3.817, 6.931], [0.286, 4.723, 8.747], [9.269, 1.707, 4.637], [1.185, 7.299, 7.442], [7.1, 2.129, 10.338], [1.472, 2.227, 9.305], [10.447, 1.212, 0.06], [0.999, 4.033, 0.339], [9.603, 6.987, 2.42], [7.662, 5.072, 9.308], [7.572, 5.358, 4.241], [0.466, 9.763, 6.562], [7.38, 8.283, 3.737], [8.317, 9.236, 1.08], [0.554, 1.999, 6.328], [3.296, 4.782, 3.697], [2.979, 6.876, 5.075], [3.969, 4.701, 6.37], [1.384, 4.84, 5.247], [1.141, 0.387, 1.958], [10.102, 4.191, 4.062], [9.394, 7.002, 10.573], [2.881, 2.548, 4.967], [8.991, 4.434, 0.679], [2.751, 0.924, 7.095], [5.101, 1.571, 6.046], [4.143, 6.554, 1.497], [6.857, 10.538, 7.465], [8.058, 10.531, 10.111], [10.237, 2.392, 2.203], [7.107, 2.426, 7.647], [2.151, 2.971, 2.339], [5.071, 6.104, 8.673], [4.446, 0.732, 8.9], [6.717, 6.279, 0.761], [8.195, 0.773, 1.513], [3.599, 0.617, 3.253], [5.8, 0.006, 0.127], [6.144, 10.07, 5.108], [4.901, 4.455, 10.88], [7.282, 7.959, 9.433], [0.046, 9.078, 0.899], [9.989, 6.968, 5.136], [7.874, 3.153, 2.886], [9.186, 2.703, 9.231], [8.758, 9.751, 5.714], [10.119, 10.125, 3.562], [1.365, 0.432, 4.702], [1.499, 10.417, 9.129]], "Si": [[4.404, 4.832, 9.327], [6.771, 4.205, 3.501], [2.963, 5.252, 5.268], [6.087, 9.198, 3.691], [2.013, 1.507, 5.778], [5.353, 5.578, 1.138], [7.249, 9.505, 6.219], [9.369, 2.831, 3.503], [7.261, 10.515, 0.844], [1.342, 4.946, 9.997]]}}, "structure_relaxed_by_dft": {"cubic_cell_side_angstrom": 10.906, "positions_angstrom": {"Al": [[2.057, 10.446, 3.241], [8.609, 8.704, 10.197], [2.591, 0.815, 8.972], [8.111, 5.731, 10.848], [8.073, 3.872, 8.068], [0.079, 10.102, 8.256]], "Hf": [[5.13, 2.066, 10.388], [1.996, 8.429, 6.047], [10.581, 6.883, 8.562], [10.268, 0.208, 5.428], [10.834, 2.773, 8.064], [10.127, 10.704, 1.581], [1.164, 4.471, 3.27], [5.506, 3.39, 6.566], [8.839, 2.541, 0.459], [3.129, 7.511, 2.963], [9.007, 5.352, 5.632], [1.341, 2.0, 0.627], [4.237, 10.84, 1.477], [6.886, 6.668, 8.044], [7.986, 0.926, 8.609], [0.01, 7.149, 1.073], [3.993, 2.721, 3.286], [9.288, 8.233, 3.844], [4.735, 10.891, 7.002]], "O": [[1.007, 6.504, 10.28], [5.648, 4.54, 2.352], [9.987, 8.84, 8.965], [3.615, 9.325, 6.585], [7.07, 4.811, 6.771], [3.112, 1.087, 0.004], [4.872, 2.031, 1.539], [9.005, 6.405, 7.475], [6.845, 7.98, 6.534], [3.016, 9.314, 1.911], [4.765, 8.278, 3.699], [5.728, 3.402, 4.464], [6.096, 10.12, 2.317], [2.799, 4.856, 9.38], [1.37, 6.281, 2.421], [4.82, 3.37, 8.655], [1.775, 8.847, 4.023], [9.835, 0.601, 7.777], [9.481, 3.813, 6.913], [0.263, 4.71, 8.744], [9.214, 1.709, 4.646], [1.174, 7.267, 7.433], [7.082, 2.117, 10.308], [1.49, 2.239, 9.276], [10.427, 1.227, 0.056], [0.984, 4.024, 0.357], [9.569, 6.955, 2.421], [7.639, 5.061, 9.288], [7.573, 5.362, 4.229], [0.472, 9.757, 6.557], [7.375, 8.27, 3.727], [8.301, 9.214, 1.085], [0.543, 1.979, 6.313], [3.29, 4.757, 3.696], [2.97, 6.856, 5.059], [3.958, 4.685, 6.372], [1.369, 4.829, 5.239], [1.148, 0.388, 1.941], [10.086, 4.177, 4.053], [9.371, 6.982, 10.55], [2.851, 2.554, 4.951], [8.977, 4.436, 0.693], [2.748, 0.91, 7.071], [5.082, 1.565, 6.011], [4.097, 6.532, 1.473], [6.848, 10.513, 7.447], [8.045, 10.51, 10.097], [10.216, 2.367, 2.209], [7.094, 2.423, 7.618], [2.179, 2.951, 2.314], [5.05, 6.102, 8.654], [4.452, 0.741, 8.864], [6.692, 6.286, 0.749], [8.177, 0.778, 1.515], [3.597, 0.596, 3.262], [5.782, 0.002, 0.118], [6.125, 10.054, 5.092], [4.891, 4.443, 10.85], [7.268, 7.954, 9.399], [0.052, 9.048, 0.913], [9.993, 6.98, 5.136], [7.853, 3.155, 2.871], [9.155, 2.704, 9.21], [8.749, 9.723, 5.702], [10.106, 10.123, 3.55], [1.359, 0.426, 4.675], [1.497, 10.412, 9.13]], "Si": [[4.388, 4.82, 9.294], [6.758, 4.216, 3.488], [2.951, 5.233, 5.267], [6.067, 9.165, 3.682], [2.001, 1.494, 5.758], [5.328, 5.578, 1.126], [7.237, 9.483, 6.197], [9.339, 2.819, 3.5], [7.239, 10.494, 0.846], [1.332, 4.933, 9.981]]}}, "run_times": ["melt and quench on the learned potential PET-MAD-S 1.6 (with VASP's single points, to correct its pressure), 6 runs (97 to 102 atoms): 5,889 to 8,913 s each on 4 vCPUs (AMD EPYC).", "r²SCAN+rVV10 relaxation in VASP, 6 runs (97 to 102 atoms): 331 to 547 s each on 16 vCPUs (AMD EPYC).", "r²SCAN response to a field in VASP, 4 runs (97 to 102 atoms): 1,306 to 2,031 s each on 16 vCPUs (AMD EPYC).", "r²SCAN+rVV10 force constants in VASP, 4 runs (97 to 102 atoms): 529 to 1,986 s each on 16 vCPUs (AMD EPYC).", "r²SCAN+rVV10 elastic constants in VASP, 6 runs (97 to 102 atoms): 868 to 1,475 s each on 16 vCPUs (AMD EPYC).", "HSE06 levels in VASP, 4 runs (97 to 102 atoms): 157 to 208 s each on 16 vCPUs (AMD EPYC, Intel Xeon).", "r²SCAN optical spectrum in VASP, 4 runs (97 to 102 atoms): 437 to 633 s each on 16 vCPUs (AMD EPYC, Intel Xeon)."]}